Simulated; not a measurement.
{"formula": "C18H14N2O4S", "space_group": "P-1", "property": "spin–orbit splittings at the band edges", "method": {"name": "r²SCAN with spin–orbit coupling", "program": "dft", "known_error": "In our tests on 11 semiconductors with no atom heavier than tellurium, r²SCAN's split-off energies were typically 5% under the measured ones (in Carrier and Wei, arXiv:cond-mat/0403409), while its gaps are usually too narrow, and its spin splittings have had only one test against measurement (Sakano et al., arXiv:1205.3005)."}, "notes": ["The bands, and so the gap, were made self-consistent with spin–orbit coupling, with no atom moved.", "The crystal has an inversion, which with time reversal keeps every level twofold, so no band's spins are split.", "Coordinates of k are in the reciprocal axes of the conventional cell.", "The remaining notes are on the crystal's structure and ground state.", "In a crystal of molecules, the gap in r²SCAN+rVV10 was typically 35 to 45% narrower than by G₀W₀ in our tests."], "structure": {"cell": {"a": 6.557, "b": 7.599, "c": 16.491, "alpha": 88.02, "beta": 76.99, "gamma": 72.68}, "sites": [["C", "2i", 0.0083, 0.0644, 0.1979], ["C", "2i", 0.0047, 0.9358, 0.3341], ["C", "2i", 0.0866, 0.0239, 0.7353], ["C", "2i", 0.1017, 0.1489, 0.5921], ["C", "2i", 0.1054, 0.8824, 0.8717], ["C", "2i", 0.2001, 0.1069, 0.1998], ["C", "2i", 0.1945, 0.9818, 0.3362], ["C", "2i", 0.2482, 0.5578, 0.0927], ["C", "2i", 0.2724, 0.6159, 0.6397], ["C", "2i", 0.2922, 0.066, 0.2689], ["C", "2i", 0.2964, 0.4099, 0.4147], ["C", "2i", 0.3513, 0.6932, 0.5667], ["C", "2i", 0.3593, 0.495, 0.3419], ["C", "2i", 0.4064, 0.7808, 0.0389], ["C", "2i", 0.3753, 0.5139, 0.1514], ["C", "2i", 0.419, 0.5208, 0.6873], ["C", "2i", 0.4805, 0.385, 0.8452], ["C", "2i", 0.4621, 0.2507, 0.9041], ["H", "2i", 0.1074, 0.7558, 0.9751], ["H", "2i", 0.0983, 0.6329, 0.6599], ["H", "2i", 0.1266, 0.4148, 0.4389], ["H", "2i", 0.1333, 0.4824, 0.089], ["H", "2i", 0.2335, 0.0592, 0.7372], ["H", "2i", 0.2777, 0.1703, 0.1468], ["H", "2i", 0.2623, 0.9527, 0.3911], ["H", "2i", 0.241, 0.7662, 0.5282], ["H", "2i", 0.237, 0.5726, 0.3094], ["H", "2i", 0.3497, 0.2319, 0.5417], ["H", "2i", 0.4128, 0.8841, -0.0078], ["H", "2i", 0.353, 0.168, 0.9037], ["H", "2i", 0.3631, 0.4021, 0.1926], ["H", "2i", 0.4409, 0.0997, 0.2696], ["O", "2i", 0.0063, 0.7993, 0.9328], ["O", "2i", -0.0211, 0.8101, 0.4686], ["O", "2i", 0.2802, 0.9113, 0.8705], ["O", "2i", 0.2878, 0.1755, 0.5977], ["N", "2i", 0.2605, 0.6901, 0.0378], ["N", "2i", 0.437, 0.317, 0.4597], ["S", "2i", 0.3055, 0.4184, 0.776]], "relaxed_in": "r²SCAN+rVV10", "starting_structure": "a measured one from the Crystallography Open Database"}, "values": {"r²SCAN_gap_without_the_coupling_eV": 3.21, "r²SCAN_gap_with_the_coupling_eV": 3.21, "valence_top_at": "near k = (−0.44, 0.21, 0.02)", "conduction_bottom_at": "zone-boundary point k = (0, 0.5, −0.5)", "valence_spin_splitting_meV": 0, "valence_spin_splitting_coefficient_α_eV_Å": 0, "conduction_spin_splitting_meV": 0, "conduction_spin_splitting_coefficient_α_eV_Å": 0}, "ground_state": {"method": "r²SCAN+rVV10", "program": "dft", "energy_above_hull_meV_per_atom": 212, "magnetic_order": "none"}, "notes_on_the_results": {"notes": ["Without the coupling, neither edge is a threefold level that lies clear of the other bands, so no split-off energy is given.", "The remaining notes are on the crystal's structure and ground state.", "Its volume ends 9% smaller and its cell's b ends 7% shorter than in the measured structure from which it began. The calculation leaves out thermal and zero-point expansion."]}, "run_times": {"this_property": ["r²SCAN single point, 2 runs (78 atoms): 8 s (18 k-points) and 48 s (60 k-points) on 16 vCPUs.", "r²SCAN single point with band energies, 3 runs (78 atoms, 18 k-points): from 23 s (bands at 69 k-points) to 44 s (bands at 81 k-points) on 16 vCPUs, summing to 91 s.", "r²SCAN+SOC single point with band energies (78 atoms, 18 k-points, with a search for the band edges over many further k-points): 40 s on 16 vCPUs (AMD EPYC).", "Together these used 50 vCPU-minutes."]}}